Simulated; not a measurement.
{"formula": "NpSeI", "space_group": "Pmmn", "property": "refractive index and optical absorption", "method": {"name": "r²SCAN+rVV10 by independent particles, moved to HSE06's gap, without excitons, local fields, phonons or spin–orbit coupling", "program": "dft", "known_error": "We have no test on magnets, and in our tests on 54 other crystals with direct gaps over 1.2 eV, it missed the refractive index measured below the gap by 3% on average."}, "notes": ["In a magnet one shift for all transitions is crude, and those within an ion's own shell, which colour many such crystals, are missing. Local fields would lower the index and the absorption most for light polarised perpendicular to its layers. In our tests on four layered semiconductors, that index less the one within the layers was 0.2 to 0.6 too high, so a large birefringence may be half the real one, and a small one many times too small or of the wrong sign. With Np, spin–orbit coupling could lower the edge by anything from almost nothing to about 1.2 eV, and no value from this spectrum is corrected for that. If p, d or f levels of Np and I form a band edge, spin–orbit coupling mixes them, which can brighten a weak or forbidden transition, though not one that parity forbids, and can shrink the spread between polarisations. r²SCAN+rVV10 misplaces the f levels of Np, so the transitions from or to them are unreliable.", "Spin–orbit coupling, which is left out, splits a partly filled f shell, and may change the gap and this spectrum markedly.", "The onsets share the error of HSE06's gap. We have no test on such magnets, and in our tests on four magnetic dioxides of actinides HSE06 missed the measured gap by 0.3 eV on average.", "The remaining notes are on the crystal's structure and ground state.", "A partly filled 5f shell has several states in r²SCAN, and a calculation can end in one that is up to 0.1 eV per atom above the lowest, with another gap and another ranking of the magnetic orders.", "The ground state's moments on neptunium are the spins alone, without the orbital moments that spin–orbit coupling brings. The real moments on neptunium, and their order, may be quite different, or they may vanish.", "r²SCAN puts the filled 5f levels of neptunium too high and the empty ones too low, so the real gap may be much wider than r²SCAN's.", "With spin–orbit coupling a gap in r²SCAN+rVV10 is usually too narrow, so it needn't be nearer the real one than the gap without.", "r²SCAN+rVV10 can choose the wrong magnetic order, or give one to a crystal that really has none."], "caution": "The crystal's structure or ground state is in some doubt; see the notes after the results.", "values": {"refractive_index_at_long_wavelengths": 2.35, "electronic_permittivity": 5.53, "refractive_index_at_589_nm": 2.67, "refractive_index_at_589_nm_by_polarisation": {"along a": 2.95, "along b": 2.67, "along c": 2.35}, "birefringence_at_long_wavelengths": 0.264, "birefringence_at_589_nm": 0.602, "abbe_number": null, "onset_of_direct_absorption_at_1_per_μm_eV": 2.34, "onset_above_band_gap_eV": 0.08, "onset_of_direct_absorption_at_10_per_μm_eV": 2.43, "direct_absorption_at_589_nm_per_μm": 0, "efficiency_of_an_ideal_solar_cell_0.5_μm_thick_by_direct_absorption_percent": 15.3}, "structure": {"origin_choice": 2, "cell": {"a": 4.443, "b": 5.764, "c": 8.828}, "sites": [["Np", "2a", 0.25, 0.25, 0.1361], ["Se", "2b", 0.25, 0.75, 0.0842], ["I", "2b", 0.25, 0.75, 0.6159]], "relaxed_in": "r²SCAN+rVV10", "starting_structure": "a calculated one from the Alexandria database"}, "ground_state": {"method": "r²SCAN+rVV10", "program": "dft", "energy_above_hull_meV_per_atom": 40, "magnetic_order": "antiferromagnetic", "kind_of_order_is_decided_in_this_method": false}, "notes_on_the_results": {"notes": ["Every transition is moved up by 0.92 eV, which makes the least direct gap 2.26 eV, as in HSE06. That is also its band gap.", "The transition across r²SCAN+rVV10's least direct gap is forbidden or nearly so: its Kane energy 2|p|²/m is under 0.01 eV. The first transition at that point whose mean Kane energy is 1 eV or more lies 2.18 eV higher.", "Some polarisation reaches 1 per μm at 2.32 eV, and at 2.49 eV all of them do, a spread of 0.17 eV. By axis, it is first reached at 2.32 eV along a, 2.38 eV along b and 2.49 eV along c.", "Up to 9 eV, the mean ε₂, smoothed by 0.1 eV, has peaks of 3.8 at 2.6 eV, 6.3 at 6.8 eV and 6.8 at 8.4 eV.", "The mean index rises by 0.2309 from 656 to 486 nm, for an Abbe number of 7.2, which doesn't count, since the crystal absorbs at or near those wavelengths.", "Sunlight (AM1.5G) offers 9.6 mA/cm² above the band gap of 2.26 eV, of which a film 500 nm thick on a mirror, with no reflection at its front, absorbs 8.5. With only the radiative loss of a perfect absorber with that gap, a film's efficiency would be 15.3%.", "The remaining notes are on the crystal's structure and ground state.", "Its orders lie further apart than couplings of spins could put them, mostly by their fillings of the 5f orbitals, so the order is in doubt."]}, "run_times": {"this_property": ["HSE06 single point with band energies, 2 runs (12 atoms, 18 k-points, bands at 8 k-points, spin-polarised): 6.8 to 9.7 min each on 16 vCPUs.", "PBEsol+U single point, 2 runs (12 atoms, 8 k-points, spin-polarised): 38 to 81 s each on 4 vCPUs (Intel Xeon).", "PBEsol+U search for the lowest filling of the orbitals (12 atoms, 8 k-points, spin-polarised, light settings): 2.9 min on 4 vCPUs (Intel Xeon).", "r²SCAN+rVV10 single point with independent-particle optics, 2 runs (12 atoms, 100 k-points, spin-polarised): 89 s (1 k-point for the optics, 69 empty bands) and 21 min (125 empty bands, k·p interpolation between the k-points) on 16 vCPUs (Intel Xeon).", "Together these used 11 vCPU-hours."]}}